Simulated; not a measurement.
{"kind": "the pinning of a ferroelectric domain wall by a point defect", "material": "AlN", "phase": "wurtzite (P6₃mc), whose non-polar parent has flat hexagonal layers. That phase is assumed, and needn't be the stable one, nor switch in practice", "condition": "on its own relaxed lattice", "wall": "180° wall on (21-30), an IDB* with a kink every 2½ cells, whose step moves those kinks", "defect": "Yb in place of Al, neutral", "site": "at (0.333, 0.667, 0) of the non-polar parent's cell", "method": "Plane-wave PAW DFT at 0 K, with no applied field and no zero-point energy, in our DFT code, whose builds are named with the runs below. The main method is r²SCAN+rVV10, on whose forces the structures were relaxed. The periodic cell has 216 sites and two walls, and is 27 Å long. Its vectors are held at the clean cell's, midway through a step. The defect repeats every 8.2 Å along the wall, one to 82 Å², and every energy is for that area. One wall was put at 8 places, 1.0 Å apart. At each, the defect began on its own site, wherever the switching had carried that, and its diffusion wasn't searched. Deep in a domain the defect lies 8.5 Å or more from either wall. Each time DFT relaxed it, the learned potential PET-MAD then relaxed 11 shaken copies, and DFT tried the lowest other forms that it found, and those from the wall's other places, if any. A wall's stated distance leaves out any slide or lean of under a fifth of a step. At its lowest place, the host's moves and any empty site count from a clean cell whose wall lies only about there, which can shift them by 0.1 Å or more. A climbing elastic band joins each place to the next. It began on the clean wall's path, and on another too where PET-MAD found a lower one from other orders of the moving rows. The values in r²SCAN, PBEsol, LDA and HSE06 are single points on the main method's structures, stretched to each one's own lattice, which tend to agree better than separate relaxations would. Our DFT code's energies are on a shifted 2×2×1 k-mesh, at a cutoff of 540 eV (510 in HSE06). Its search for lower electronic states was on for each of those points, which were closed shells, without spin. Yb's 4f shell is held in the core, as in a 3+ ion.", "numerical_checks": "For 55 cases in AlN, GaN and ZnO, a cell of 1.5 or 2 times the area, with longer columns, changed 54 bindings by 0.012 eV on average (7% of their mean size, and 0.15 eV at most, though some under 0.04 eV rose by half or more), and one by 0.22 eV, or 46% (GaN's N vacancy with a charge of +3, which took another form in the wider cell). But the barrier through the defect, less the clean wall's, fell in 46 of the 47 that have one, on average by about 100% of its mean size, and in nine enough to change its sign. For three defects in PbTiO₃, at 2.25 times the area, those two changes were 27% and 87%. For six at HfO₂'s Pbca wall, at twice the area, they were 7% and 104%, and for a charged vacancy the second changed sign. At another of HfO₂'s (010) walls three bindings fell by 8 to 38%, most for a charged vacancy that had held the wall partway through a step. So barriers, and such bindings, hold only for the cell that is named. Other walls of fluorites, and the niobates, hadn't been compared so. In 16 cases VASP's bindings on the same structures differed by 4% on average. Three times as many shaken copies changed none of 15 defects in AlN, HfO₂ and PbTiO₃ by over 1 meV, but shakes can miss a lower form altogether. Only fluorites can have had such starts, and the method says if they did. ", "series": ["The 180° wall on (21-30), an IDB* with a kink every 2½ cells, whose step moves those kinks, in AlN, on its own relaxed lattice, with a defect at (0.333, 0.667, 0) of the non-polar parent's cell, in a supercell of 216 sites, changing the defect", "The 180° wall on (21-30), an IDB* with a kink every 2½ cells, whose step moves those kinks, in AlN, with Yb in place of Al, neutral, at (0.333, 0.667, 0) of the non-polar parent's cell, changing the cell's width"], "lab_check": "No measured barrier or binding energy was found, nor any directly measured wall energy, so those are unchecked. The main method met five of six marks on walls' structure and gap, which were set beforehand. At GaN's (10-10) wall one domain's Ga layers lie 7.5 pm along c from the other's N layers, against a measured 8 ± 1 (7% less), and the wall expands by 4.7 pm, against 0 ± 4, which is the miss (1.7% of the planes' spacing; Labat et al., doi:10.1021/acsnano.5b03857). That plane is lower than (11-20), as is seen. The gap there is unchanged within 0.4%, where luminescence suggests a fall of 0.55% (arXiv:1607.04036). That met its mark only barely, so small changes of a gap shouldn't be trusted. In GaN with 31% Sc, the steps between facing columns are 2% larger for the metals, and 15% smaller for N, than those imaged in a film that its authors modelled at that share (arXiv:2312.08645).", "frame": "The wall lies in the xy plane, with the domain A above it and B below, and a step moves it upwards, so that B grows. From the non-polar parent, A's cations are shifted against its anions towards +x, and B's towards −x, and at a 90° wall both towards +z as well. A row is a line of atoms along x.", "meanings": "The binding energy is how far the lowest of the wall's places lies below the defect deep in the domain that it prefers. It's about zero or negative for a defect that repels the wall. The highest climb is the largest rise from any place to a later one as the wall passes, where steps beyond those calculated are taken to have the clean barrier.", "binding_energy_eV": {"r²SCAN+rVV10": 0.045, "r²SCAN": 0.044, "PBEsol": 0.059, "LDA": 0.061, "HSE06": 0.057}, "energy_deep_in_B_less_that_deep_in_A_eV": {"r²SCAN+rVV10": 0.0, "r²SCAN": 0.0, "PBEsol": 0.0, "LDA": 0.0, "HSE06": 0.0}, "clean_wall's_barrier_eV": {"r²SCAN+rVV10": 1.025, "r²SCAN": 1.027, "PBEsol": 0.94, "LDA": 0.976, "HSE06": 1.011}, "barrier_of_the_step_through_the_defect_upwards_and_downwards_eV": {"r²SCAN+rVV10": [0.812, 0.839], "r²SCAN": [0.823, 0.849], "PBEsol": [0.741, 0.766], "LDA": [0.767, 0.792], "HSE06": [0.807, 0.834]}, "highest_climb_to_pass_the_defect_upwards_and_downwards_eV": {"r²SCAN+rVV10": [1.165, 1.151], "r²SCAN": [1.164, 1.148], "PBEsol": [1.082, 1.058], "LDA": [1.123, 1.096], "HSE06": [1.16, 1.143]}, "agreement": "The methods agree on the sign of the defect's binding energy to the wall, and span 28% of the largest value. The methods agree on the sign of the barrier of the step through the defect, as the mean of its two directions, less the clean wall's, and span 6% of the largest value. The methods agree on the sign of the highest climb to pass the defect, in the harder direction, less the clean wall's barrier, and span 9% of the largest value.", "as_the_wall_passes": {"states": ["defect deep in A", "wall 3.4 Å below the defect", "top of band 1", "wall 2.4 Å below the defect", "top of band 2", "wall 1.4 Å below the defect", "top of band 3", "wall 0.3 Å below the defect", "top of band 4", "wall 0.7 Å above the defect", "top of band 5", "wall 1.7 Å above the defect", "top of band 6", "wall 2.7 Å above the defect", "top of band 7", "wall 3.7 Å above the defect", "defect deep in B"], "energies_eV": {"r²SCAN+rVV10": [0.0, -0.044, 1.013, 0.05, 1.105, -0.045, 0.983, 0.006, 0.818, -0.02, 1.094, 0.072, 1.119, 0.069, 1.068, -0.022, 0.0], "r²SCAN": [0.0, -0.044, 1.012, 0.048, 1.111, -0.037, 0.994, 0.015, 0.838, -0.011, 1.098, 0.071, 1.12, 0.067, 1.069, -0.023, 0.0], "PBEsol": [0.0, -0.034, 0.931, 0.042, 0.999, -0.059, 0.882, -0.019, 0.722, -0.043, 0.98, 0.056, 1.023, 0.056, 0.972, -0.018, 0.0], "LDA": [0.0, -0.036, 0.969, 0.044, 1.035, -0.061, 0.916, -0.02, 0.747, -0.045, 1.018, 0.059, 1.062, 0.059, 1.011, -0.019, 0.0], "HSE06": [0.0, -0.041, 0.995, 0.046, 1.087, -0.057, 0.958, -0.006, 0.8, -0.034, 1.067, 0.065, 1.104, 0.063, 1.047, -0.021, 0.0]}}, "in_r²SCAN+rVV10": {"clean_wall_energy_mJ_per_m2": 292, "single_domain": {"lattice_Å": {"a": 3.104, "c": 4.973}, "change_of_polarisation_as_the_wall_passes_by_Berry_phases_µC_per_cm2": 269.7}, "deep_in_A": {"Yb in place of Al": {"distances_to_the_nearest_counter_ions_Å": [2.13, 2.13, 2.13, 2.17, 2.92], "Bader_charge": 1.91}, "furthest_move_of_a_host_atom": "N, by 0.27 Å"}, "deep_in_B": {"Yb in place of Al": {"distances_to_the_nearest_counter_ions_Å": [2.13, 2.13, 2.13, 2.17, 2.92], "Bader_charge": 1.91}, "furthest_move_of_a_host_atom": "N, by 0.27 Å"}, "at_the_lowest_of_the_wall's_places": {"Yb in place of Al": {"distances_to_the_nearest_counter_ions_Å": [2.12, 2.12, 2.12, 2.24, 2.71], "Bader_charge": 1.92}, "furthest_move_of_a_host_atom": "N, by 0.30 Å"}}, "from_the_last_filled_level_to_the_first_empty_one_on_the_k-mesh_deep_in_A_deep_in_B_and_at_the_lowest_place_eV": {"r²SCAN+rVV10": [5.58, 5.58, 5.3], "HSE06": [6.35, 6.35, 6.11], "with_the_walls_and_no_defect": {"r²SCAN+rVV10": 5.59, "HSE06": 6.35}}, "structure_in_r²SCAN+rVV10": {"about": "The atoms within 3.9 Å of the defect at the lowest of the wall's places, in Å from it.", "atoms": ["Yb 0.000 0.000 0.000", "N -0.438 2.038 0.387", "N -0.449 -1.340 1.583", "N 0.197 -0.641 -2.016", "N 2.236 -0.004 -0.029", "N -2.711 0.020 0.032", "Al 2.080 -0.601 -1.815", "Al -2.295 1.859 0.360", "Al -2.302 -1.216 1.442", "Al 0.230 -2.974 1.071", "Al 0.236 2.385 2.080", "Al 0.229 -0.617 3.136", "Al 0.233 3.033 -1.010", "Al -0.438 -2.334 -2.184", "Al 2.737 -1.165 1.344", "Al -0.444 0.612 -3.183", "Al 2.744 1.757 0.317", "Al -2.907 -0.583 -1.779", "N -0.328 -3.442 -0.671", "N -0.359 1.163 3.399", "N 0.131 2.352 -2.782", "N 2.128 -2.926 1.023", "N 2.136 2.345 2.026", "N 2.131 -0.590 3.053", "N 2.149 2.949 -1.008"]}, "run_times": ["r²SCAN+rVV10 relaxation of the unit cell in our DFT code, with starts or steps proposed by the learned potential PET-MAD, and its Berry phases (4 atoms): 26 s on 8 vCPUs (AMD EPYC).", "r²SCAN+rVV10 relaxations and elastic bands of a clean wall in our DFT code, with starts or steps proposed by the learned potential PET-MAD (108 atoms): 710 s on 8 vCPUs (AMD EPYC).", "r²SCAN+rVV10 single points in our DFT code, with a search for lower electronic states, 2 runs (108 to 216 atoms): 142 to 404 s each on 8 vCPUs (AMD EPYC).", "r²SCAN+rVV10 relaxations and elastic bands of the clean wall in the defect's cell, in our DFT code, with starts or steps proposed by the learned potential PET-MAD (216 atoms): 2,170 s on 16 vCPUs (AMD EPYC).", "r²SCAN+rVV10 relaxations of the defect with the wall at one place, in our DFT code, with starts or steps proposed by the learned potential PET-MAD, 10 runs (216 atoms): 129 to 239 s each on 16 vCPUs (AMD EPYC, Intel Xeon).", "r²SCAN+rVV10 relaxations in our DFT code, where the defect's forms at the wall's places differed, from each other's: 10 s on 16 vCPUs (AMD EPYC).", "r²SCAN+rVV10 elastic bands of one step of the wall, in our DFT code, with starts or steps proposed by the learned potential PET-MAD, 7 runs (216 atoms): 643 to 1,271 s each on 16 vCPUs (AMD EPYC, Intel Xeon).", "r²SCAN relaxation of the unit cell in our DFT code, with starts or steps proposed by the learned potential PET-MAD, and its Berry phases (4 atoms): 22 s on 8 vCPUs (AMD EPYC).", "r²SCAN single points in our DFT code, with a search for lower electronic states (216 atoms): 356 s on 8 vCPUs (AMD EPYC).", "PBEsol relaxation of the unit cell in our DFT code, with starts or steps proposed by the learned potential PET-MAD, and its Berry phases (4 atoms): 20 s on 8 vCPUs (AMD EPYC).", "PBEsol single points in our DFT code, with a search for lower electronic states (216 atoms): 223 s on 8 vCPUs (AMD EPYC).", "LDA relaxation of the unit cell in our DFT code, with starts or steps proposed by the learned potential PET-MAD, and its Berry phases (4 atoms): 17 s on 8 vCPUs (AMD EPYC).", "LDA single points in our DFT code, with a search for lower electronic states (216 atoms): 212 s on 8 vCPUs (AMD EPYC).", "HSE06 relaxation of the unit cell in our DFT code, with starts or steps proposed by the learned potential PET-MAD (4 atoms): 19 s on 8 vCPUs (AMD EPYC).", "HSE06 single points in our DFT code, with a search for lower electronic states, 2 runs (216 atoms): 95 to 190 s each on one H200.", "r²SCAN+rVV10 single points in our DFT code, with a search for lower electronic states (216 atoms): 1,285 s on 16 vCPUs (AMD EPYC).", "r²SCAN single points in our DFT code, with a search for lower electronic states (216 atoms): 1,200 s on 16 vCPUs (AMD EPYC).", "PBEsol single points in our DFT code, with a search for lower electronic states (216 atoms): 735 s on 16 vCPUs (AMD EPYC).", "LDA single points in our DFT code, with a search for lower electronic states (216 atoms): 852 s on 16 vCPUs (AMD EPYC)."]}